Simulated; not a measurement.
{"formula": "SrMgO2", "space_group": "Pnma", "property": "barrier to an ion's migration", "of": {"ion": "Mg", "charge": 2, "mechanism": "vacancy", "path": "the easiest"}, "method": {"name": "a search for hops in the learned potential PET-MAD, which gave no path to be calculated in r²SCAN", "program": "UPET 0.3.1 and ASE 3.30", "known_error": "For doubly charged ions in crystals without moments we have compared only four barriers with measurements, which plain r²SCAN missed by 0.1 to 0.3 eV, three of them too low."}, "notes": ["Within one search, any second potential only recalculates the energies, with no atom moved, and its figures aren't given here.", "The remaining notes are on the crystal's structure and ground state.", "The gap in r²SCAN is typically 20 to 30% too narrow, by our tests."], "caution": "Some of these results are doubtful; see the notes after them.", "values": {"barrier_eV": null}, "structure": {"cell": {"a": 5.828, "b": 3.35, "c": 11.313}, "sites": [["Sr", "4c", 0.1723, 0.25, 0.1309], ["Mg", "4c", 0.3152, 0.25, 0.8685], ["O", "4c", 0.0712, 0.25, 0.7435], ["O", "4c", 0.25, 0.25, 0.4585]], "relaxed_in": "r²SCAN", "starting_structure": "a calculated one from the Open Quantum Materials Database"}, "ground_state": {"method": "r²SCAN", "program": "dft", "energy_above_hull_meV_per_atom": 104, "magnetic_order": "none"}, "notes_on_the_results": {"notes": ["No barrier is given, since in the learned potential PET-MAD the atoms round the vacancy rearrange too far for it to be followed from site to site, which can be a sign that the crystal itself is unstable. That rests on structures that the potential relaxed and DFT didn't.", "The remaining notes are on the crystal's structure and ground state.", "Started from a learned potential's guess instead, DFT relaxes the crystal into another form, with space group Pnma and 13.22 Å³ per atom, which is 17 meV per atom lower, and which the energy above the hull doesn't count."]}, "run_times": {"this_property": ["The learned potential PET-MAD, relaxations and nudged elastic bands for a vacancy's hops, unfinished (63 atoms): 36 s on 16 vCPUs (AMD EPYC)."]}}